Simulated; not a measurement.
{"formula": "Sr5In2", "space_group": "Ibam", "property": "Bader charges", "method": {"name": "r²SCAN, with Bader's analysis of the density", "program": "our DFT code", "known_error": "In our tests on over 100 crystals, our DFT code's and VASP's mean charges of an element differed by 0.01 e in the median, and by about 0.3 e at most, in perchlorates, where our DFT code's match a calculation with all the electrons."}, "notes": ["Sites are numbered by element in the order of the structure's list, and are given only where an element's atoms differ by 0.05 e or more.", "A Bader charge is not an oxidation state: in a salt it's usually smaller, and in an alloy it also counts how the atoms share the space.", "Our own script averages the atoms' charges, and gives any maximum of the density on a bond between two like atoms of a non-metal or metalloid to those atoms.", "Electrons between the atoms, as in an electride, count as an atom's unless the density has a maximum there."], "values": {"mean_charges_e": {"Sr": 1.15, "In": -2.87}, "charges_of_unlike_sites_e": {"Sr1": 1.12, "Sr2": 1.18, "Sr3": 1.13}, "mean_basin_volumes_Å3": {"Sr": 26.9, "In": 74.2}}, "structure": {"cell": {"a": 8.429, "b": 17.227, "c": 7.789}, "sites": [["Sr", "4a", 0, 0, 0.25], ["Sr", "8g", 0, 0.2323, 0.25], ["Sr", "8j", 0.1463, 0.4178, 0], ["In", "8j", 0.2481, 0.6224, 0]], "relaxed_in": "r²SCAN", "starting_structure": "a calculated one from the Alexandria database"}, "ground_state": {"method": "r²SCAN", "program": "our DFT code", "energy_above_hull_meV_per_atom": 15, "magnetic_order": "none"}, "run_times": {"this_property": ["Our DFT code, r²SCAN single point with Bader charges (14 atoms, 160 k-points): 17 s on 16 vCPUs (AMD EPYC)."]}}